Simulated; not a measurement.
{"formula": "BeSe", "space_group": "P4_2/mnm", "property": "relaxed structure and formation energy", "method": {"name": "r²SCAN", "program": "dft", "known_error": "On compounds other than oxides and halides in our tests, it missed measured formation enthalpies by 0.06 eV per atom and volumes by 1.6% on average. Its competing phases and elements may have used any of our builds. Put on one zero, their energies agreed within 0.13 meV per atom in nine of ten, but about one magnetic run in fifty ended in another state."}, "notes": ["A learned potential took the relaxation's first steps, and DFT finished it. No distortion of lower symmetry was looked for, except any that an order of spins or orbitals brings, so the crystal may be unstable against one.", "The hull is built from a list of measured and predicted phases of these elements, in the same method. Most of those were relaxed by a learned potential and then loosely by DFT, which in a few left the potential's cell as it was.", "The formation energy is relative to hcp Be and trigonal Se.", "The list of phases keeps few compounds that are far from stable, so others may well be bound, and the lowest mixture would then be lower.", "The gap in r²SCAN is typically 20 to 30% too narrow, by our tests."], "structure": {"cell": {"a": 6.267, "c": 3.666}, "sites": [["Be", "4f", 0.1691, 0.1691, 0], ["Se", "4g", 0.191, 0.809, 0]], "relaxed_in": "r²SCAN", "before_relaxation": {"source": "a calculated one from the Alexandria database", "space_group": "P4_2/mnm", "cell": {"a": 6.298, "c": 3.678}, "sites": [["Be", "4f", 0.1696, 0.1696, 0], ["Se", "4g", 0.19, 0.81, 0]]}}, "values": {"formation_energy_eV_per_atom": -0.876, "energy_above_hull_meV_per_atom": 62, "cohesive_energy_eV_per_atom": 4.04, "band_gap_eV": 3.33, "gap_is_direct": false, "least_direct_gap_eV": 3.87, "density_g_per_cm3": 4.06, "volume_Å3_per_atom": 18.0, "magnetic_order": "none", "dimensions_of_bonding": 3, "is_polar": false, "nearest_neighbours_Å": {"Be–Se": 2.21}, "neighbours": {"Be": "4 Se (2 at 2.21 and 2 at 2.26 Å) [BeSe₄ tetrahedron, angles 97 to 112°]", "Se": "4 Be (2 at 2.21 and 2 at 2.26 Å)"}, "shortest_distances_of_other_pairs_Å": {"Be–Be": 3.0}, "lowest_mixture_of_other_formulas": [{"formula": "Be", "share_of_atoms": 0.5}, {"formula": "Se", "share_of_atoms": 0.5}], "energy_above_that_mixture_meV_per_atom": -876}, "measured": ["Measured on BeSe (adamantine, F-43m): band gap 4.3 eV (300 K).", "Measured on BeSe (F-43m): band gap 4.2 eV.", "Measured on BeSe (F-43m): cohesive energy 725 kJ/mol, or 3.76 eV per atom (heats of formation).", "Measured on BeSe (F-43m): cohesive energy 725 kJ/mol (heats of formation).", "Measured on BeSe (sphalerite, F-43m): density 4.315 g/cm³.", "Measured on BeSe (zincblende, F-43m): density 4.32 g/cm³ (calculated (X-ray) density).", "Measured on BeSe (zincblende, F-43m): smallest direct gap 5.5 eV (direct gap at zone centre)."], "notes_on_the_results": {"notes": ["Through its 4 Se, Be shares an edge with 1 Be, and corners with 10 Be (Be–Se–Be 112 to 115°).", "The crystal lies 62 meV per atom above another structure of this formula, one from the Materials Project in space group F-43m. That structure has a formation energy of −0.939 eV per atom and 17.3 Å³ per atom, and is listed with 2 atoms in its primitive cell. On its own mesh of k-points, that structure's gap is 3.1 eV in r²SCAN. The Materials Project or the COD lists a sample in that space group.", "No moments survive from a start with parallel spins.", "The band gap is indirect, from a point near k = (0.06, 0.06, 0) to a point near k = (0, 0, 0.3). The least direct gap lies at a point near k = (0.05, 0.05, 0). Here k is in the reciprocal axes of the conventional cell."]}, "run_times": {"relaxation_and_ground_state": ["The learned potential PET-MAD, first guess at the structure, which DFT may not use (8 atoms): 12 s on 4 vCPUs (AMD EPYC).", "r²SCAN single point, 2 runs (8 atoms): 8 s (72 k-points, spin-polarised) and 11 s (250 k-points) on 4 vCPUs (AMD EPYC).", "r²SCAN relaxation (8 atoms, 72 k-points, 5 steps): 9 s on 4 vCPUs (AMD EPYC).", "r²SCAN single point with band energies, 5 runs (8 atoms, 72 k-points): from 4 s (bands at 9 k-points) to 13 s (bands at 67 k-points) on 4 vCPUs (AMD EPYC), summing to 39 s.", "Together these used 5.3 vCPU-minutes."]}}